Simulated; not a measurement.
{"material": "amorphous Hf₀.₈Al₀.₂O₁.₉ on SiGe₃", "family": "amorphous insulators on silicon, germanium and other cubic channels", "design": {"channel": "SiGe3", "host": "Hf", "guest": "Al", "share": 0.2, "nitrogen": 0}, "what": "band alignment of amorphous Hf₀.₈Al₀.₂O₁.₉ and SiGe₃(001), as the mean of 10 stacks", "method": "A stack is periodic, with two abrupt interfaces on SiGe₃(001), and has no native oxide, interlayer, hydrogen or fixed charge. The insulator has just enough extra anions to take the electrons of the faces' cut bonds. The channel is an unstrained, ordered cell of eight atoms, and not a random alloy. The insulator was melted and quenched between the faces by the learned potential PET-MAD, with every mass set to 25 u, under restraints that keep the channel whole, its back bonds free of anions, the anions apart and the film unpolarised. Then r²SCAN relaxed it for up to about eight steps at one k-point, with the channel's inner planes held, and lined up the two sides by the potentials at their atoms. The insulator's edges are medians over 6 cells of the glass alone, which PET-MAD quenched and r²SCAN relaxed. They are from PBE0 with 1/ε∞ of exact exchange, in one snapshot of PET-MAD's zero-point and 300 K vibrations. The channel's edges are HSE06's at r²SCAN's lattice, with the valence edge raised as spin–orbit coupling raises r²SCAN's. The code is our DFT code, but for the channel's lattice and spin–orbit shift and the glass's ε∞, which are VASP's. The optical permittivity is from r²SCAN in VASP.", "check_against_measurements": {"summary": "This method failed its check, against internal photoemission from one group on 12 channels and photoemission from seven groups on silicon. Between channels, a change in the insulator's conduction edge over the channel's valence edge was 0.68 eV off (root mean square), where 0.5 was allowed and predicting no change gives 0.70. A change of insulator was 0.69 eV off for electrons, against 0.64, and 0.87 for holes, against 0.92. Without silica, both were about twice as far off as predicting no change. Against internal photoemission, the conduction edges of insulators other than silica lay 0.5 eV too low on silicon, on average, and 0.5 eV too high on germanium. Barriers for holes were 0.7 eV too high on average, and Al₂O₃'s and HfO₂'s on silicon 0.9 to 2.3 eV too high. Nine of the alloy channels weren't compared, SiGe among them. The channel's gap, which the barrier for electrons subtracts, is unchecked, as are the density, the permittivity and the bonds.", "properties": {}}, "caveats": ["The potential feels no long-range field, and it sets where the ions near the interface end up, and so the interface's dipole. Melting eight pairs again in r²SCAN moved their mean barriers by up to 0.7 eV, and the standard errors leave that out.", "A stack has a gap if r²SCAN gives it over 0.3 eV at its one k-point. The others are averaged in, and the mean is unsound if they are the majority.", "By our own rule, a cell is partly crystallised if its cations' strongest Bragg peak is over half a perfect crystal's. Glassy ones have 0.15 to 0.4 of it, and some lie between.", "The hybrid's gaps of these glasses can miss those of real films by about 2 eV either way. Silica's is 9.9 eV against a measured 8.9 (Afanas'ev and Stesmans, 2000)."], "percent_of_stacks_with_a_gap": 100.0, "channel_gap_ev": 0.817, "values": {"electron_barrier_ev": 2.418, "hole_barrier_ev": 3.154, "insulator_gap_ev": 6.39, "density_g_cm3": 7.823, "optical_permittivity": 3.777}, "standard_errors_of_sampling": {"electron_barrier_ev": 0.178, "hole_barrier_ev": 0.182, "insulator_gap_ev": 0.086, "density_g_cm3": 0.069, "optical_permittivity": 0.037}, "standard_deviation_between_stacks_ev": 0.549, "with_the_glass_edges_from": {"r2scan": {"electron_barrier_ev": 1.659, "hole_barrier_ev": 2.125}, "hse06": {"electron_barrier_ev": 2.034, "hole_barrier_ev": 2.848}, "dielectric_dependent_pbe0_at_rest": {"electron_barrier_ev": 2.448, "hole_barrier_ev": 3.313}}, "partly_crystallised_but_counted_with_the_rest": {"stacks": "0 of 10", "cells_of_the_glass": "0 of 6"}, "definitions": "The barrier for holes is the channel's valence edge less the insulator's, and that for electrons is the insulator's conduction edge less the channel's. By our own rule, the glass's valence edge passes over one filled level for every 20 anions, which in oxides usually puts it 0.2 to 0.7 eV under the highest, and with nitrogen can put it further. Its conduction edge passes over up to as many empty levels that are spread over fewer than ten atoms.", "run_times": ["r²SCAN and HSE06 on the channel's crystal in our DFT code (8 atoms): 227 s on 16 vCPUs (AMD EPYC).", "melt, quench and vibrations of the glass with PET-MAD, 6 runs (116 atoms): 1,861 to 2,797 s each on 4 vCPUs (AMD EPYC).", "r²SCAN relaxation of the glass in our DFT code, 6 runs (116 atoms): 190 to 754 s each on 16 vCPUs (AMD EPYC, Intel Xeon).", "levels of the glass in our DFT code, once with HSE06 and twice with dielectric-dependent PBE0, 6 runs (116 atoms): 586 to 992 s each on 16 vCPUs (AMD EPYC, Intel Xeon).", "melt and quench of the insulator on the channel with PET-MAD, 10 runs (220 atoms): 720 to 1,123 s each on 16 vCPUs (AMD EPYC, Intel Xeon).", "r²SCAN relaxation of the stack in our DFT code, 10 runs (220 atoms): 225 to 613 s each on 16 vCPUs (Intel Xeon)."]}